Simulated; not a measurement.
{"material": "amorphous Ta₆₉Ba₁₈Bi₁₃ oxide", "family": "optical oxide films and glasses", "design": {"base": "Ta", "second": "Ba", "second_percent": 18, "third": "Bi", "third_percent": 13, "fourth": null, "fourth_percent": 0}, "nominal_atomic_percent": {"Ba": 5.81, "Bi": 4.19, "O": 67.74, "Ta": 22.26}, "method": "One cell of this glass, which learned potentials quenched from the melt and DFT then relaxed. One cell's values scatter about the glass's. Springs kept the hot anions from pairing. So fast a quench leaves more disorder than a real glass has, and the composition may really crystallise or unmix. VASP then calculated the cells in r²SCAN+rVV10 at one k-point, without spin. A cell counts as relaxed if no force is over 0.15 eV/Å. A learned potential proposes how the ions follow a strain or a field, and directions in which it slides are pinned. That can leave one cell's modulus a fifth too high. The moduli are Voigt's averages, an upper bound. Neighbours are counted within 1.32 times the cation's usual distance to its three nearest anions, and their means are over the cations. The mean bond length averages each kind of bond's median. The formation energy is from the elements' crystals and molecules, whose runs had their own cutoff and k-meshes, with no correction. The electrons' responses are plain r²SCAN's. The spectrum is of independent electrons on a finer mesh, with the empty bands raised by HSE06's shift. Tauc's line is fitted where α is 30,000 to 200,000 per cm, and no gap is given where it ends well below the cells' lowest transitions. The index is at 633 nm, from ε∞ in a finite field, with that spectrum's dispersion.", "check_against_measurements": {"summary": "Against measurements on dense films and bulk glasses of oxides and oxynitrides, this method's mean error, and its root-mean-square error in a change, were: density 1% low and 5% (45 cases); Young's modulus 18% low and 21% (29 cases); index 1% high and 3% (34 cases); dielectric constant κ 3% low and 37% (76 cases); Tauc gap 13% low and 23% (31 cases, and 1 with no value). Over amorphous materials of all sorts, they were 1% high and 2% for 50 bond lengths, and 1% high and 13% for 53 coordination numbers. No formation energy or thermal conductivity was compared.", "properties": {"density": {"bar": "met", "least_change_taken_as_resolved": "12%"}, "Young's modulus": {"bar": "missed, with an error in a change of 21% (23% among films), against a bar of 11% and 64% for predicting no change", "least_change_taken_as_resolved": "26%"}, "refractive index": {"bar": "missed, with an error in a change of 4.1% among films, against a bar of 3.5% and 19% for predicting no change", "least_change_taken_as_resolved": "7%"}, "dielectric constant κ": {"bar": "missed, with an error in a change of 37% (45% among films), against a bar of 15% and 90% for predicting no change", "least_change_taken_as_resolved": "57%"}, "Tauc gap": {"bar": "missed, with an error in a change of 23%, against a bar of 9% and 39% for predicting no change", "least_change_taken_as_resolved": "26%"}, "mean bond length": {"bar": "missed, with an error in a change of 2.7% among films, against a bar of 2% and 22% for predicting no change", "least_change_taken_as_resolved": "4%"}, "mean coordination number": {"bar": "missed, with an error in a change of 13% (15% among films), against a bar of 10% and 69% for predicting no change", "least_change_taken_as_resolved": "17%"}}}, "atoms_in_the_cell": {"Ba": 6, "Bi": 4, "O": 67, "Ta": 22}, "density_g_per_cm3": 7.296, "youngs_modulus_gpa": 42.381, "mean_coordination": 6.156, "mean_bond_length_angstrom": 2.261, "formation_energy_ev_per_atom": -2.941, "static_dielectric_constant": 16.144, "refractive_index": 2.025, "tauc_gap_ev": 4.745, "bulk_modulus_gpa": 45.133, "shear_modulus_gpa": 15.773, "electronic_dielectric_constant": 3.943, "hse06_gap_between_levels_at_gamma_ev": 4.347, "failures": [], "structure_from_the_learned_potential": {"cubic_cell_side_angstrom": 11.581, "positions_angstrom": {"Ba": [[8.207, 3.119, 7.445], [1.975, 3.685, 9.017], [8.382, 1.927, 0.77], [2.964, 10.918, 3.466], [4.287, 3.238, 4.425], [8.807, 7.408, 5.114]], "Bi": [[8.939, 10.665, 7.192], [3.108, 7.04, 1.979], [9.843, 6.64, 0.742], [1.483, 8.287, 6.113]], "O": [[9.375, 0.08, 3.418], [6.113, 2.143, 5.955], [2.968, 1.821, 2.528], [11.079, 6.702, 10.501], [0.364, 6.413, 5.115], [0.315, 5.528, 7.726], [0.801, 2.956, 1.387], [1.863, 10.328, 6.795], [2.833, 6.126, 0.05], [10.417, 9.292, 2.56], [8.741, 4.917, 0.079], [11.392, 5.661, 2.011], [6.683, 5.471, 8.312], [11.344, 0.113, 8.377], [10.386, 0.288, 0.337], [5.115, 7.499, 9.469], [9.595, 9.285, 0.034], [8.564, 3.773, 2.593], [7.577, 9.073, 8.99], [0.377, 3.736, 4.355], [9.861, 9.848, 5.396], [5.145, 6.528, 1.936], [6.905, 8.967, 6.558], [6.729, 0.673, 2.655], [10.084, 7.864, 7.726], [6.653, 8.834, 0.673], [9.832, 1.977, 9.818], [3.635, 8.748, 0.018], [5.334, 10.12, 9.684], [0.384, 11.307, 2.406], [2.787, 11.03, 9.43], [9.594, 4.99, 5.885], [8.147, 7.233, 10.611], [7.619, 11.144, 10.7], [9.183, 5.2, 8.877], [0.839, 9.345, 4.427], [1.898, 1.461, 7.545], [2.569, 5.019, 2.789], [3.476, 3.006, 11.506], [9.712, 1.099, 6.686], [4.175, 4.644, 6.579], [11.558, 3.08, 6.915], [4.787, 8.978, 3.05], [5.593, 10.631, 4.803], [1.086, 1.784, 10.663], [7.774, 6.627, 2.35], [5.914, 5.457, 11.031], [4.783, 0.811, 8.213], [7.145, 3.433, 10.108], [3.058, 6.113, 8.746], [7.144, 0.425, 8.069], [5.59, 1.539, 10.881], [2.688, 11.556, 0.534], [3.871, 0.598, 5.862], [4.564, 4.072, 9.275], [7.622, 11.553, 5.678], [2.004, 8.446, 9.68], [0.381, 10.486, 10.689], [4.664, 9.993, 7.174], [0.297, 0.428, 5.088], [1.215, 9.161, 0.957], [5.02, 7.401, 6.959], [3.351, 8.414, 5.104], [6.256, 7.464, 4.419], [7.596, 9.36, 3.184], [6.315, 4.597, 4.012], [6.024, 3.602, 1.227]], "Ta": [[7.085, 4.756, 2.409], [7.892, 9.203, 10.903], [7.592, 5.403, 10.158], [0.857, 4.328, 2.646], [11.38, 4.837, 5.897], [3.339, 7.297, 10.262], [5.362, 3.544, 10.952], [11.186, 10.18, 1.044], [5.208, 8.755, 5.267], [3.003, 11.523, 7.58], [4.794, 5.625, 7.929], [10.563, 6.438, 8.734], [7.598, 11.158, 3.756], [2.335, 1.844, 0.817], [6.3, 8.028, 2.416], [5.826, 8.813, 8.202], [2.245, 10.005, 10.959], [6.091, 0.224, 9.666], [10.981, 10.559, 4.001], [11.144, 0.802, 10.2], [5.761, 0.453, 6.401], [11.581, 1.201, 6.775]]}}, "structure_relaxed_by_dft": {"cubic_cell_side_angstrom": 11.517, "positions_angstrom": {"Ba": [[8.25, 3.086, 7.417], [1.876, 3.722, 9.102], [8.35, 1.908, 0.791], [2.934, 10.89, 3.53], [4.407, 3.232, 4.252], [8.78, 7.376, 4.952]], "Bi": [[8.925, 10.532, 7.186], [2.989, 6.994, 1.943], [9.79, 6.642, 0.738], [1.406, 8.255, 6.103]], "O": [[9.297, 0.103, 3.364], [6.139, 2.162, 5.933], [2.859, 1.835, 2.581], [11.065, 6.698, 10.432], [0.414, 6.383, 5.071], [0.314, 5.538, 7.7], [0.726, 2.918, 1.345], [1.826, 10.343, 6.751], [2.739, 6.033, 0.01], [10.349, 9.22, 2.557], [8.625, 4.898, 0.146], [11.356, 5.655, 2.008], [6.648, 5.402, 8.258], [11.245, 0.03, 8.315], [10.279, 0.248, 0.288], [5.113, 7.431, 9.41], [9.518, 9.201, 0.036], [8.65, 3.765, 2.606], [7.575, 9.021, 8.905], [0.324, 3.689, 4.349], [9.817, 9.785, 5.351], [5.062, 6.516, 1.88], [6.874, 8.913, 6.488], [6.614, 0.749, 2.687], [10.024, 7.899, 7.665], [6.556, 8.822, 0.654], [9.831, 2.019, 9.702], [3.623, 8.638, 0.039], [5.377, 10.027, 9.697], [0.368, 11.264, 2.338], [2.839, 10.958, 9.408], [9.539, 5.027, 5.874], [8.095, 7.192, 10.549], [7.661, 11.118, 10.625], [9.149, 5.178, 8.872], [0.833, 9.32, 4.376], [1.854, 1.484, 7.616], [2.55, 4.953, 2.781], [3.437, 2.977, 11.498], [9.678, 1.055, 6.64], [4.183, 4.576, 6.459], [11.457, 3.07, 6.907], [4.719, 8.946, 3.067], [5.542, 10.594, 4.806], [1.095, 1.701, 10.612], [7.76, 6.654, 2.288], [5.831, 5.418, 10.97], [4.791, 0.822, 8.205], [7.097, 3.391, 10.072], [3.035, 6.074, 8.632], [7.14, 0.413, 8.031], [5.549, 1.5, 10.894], [2.688, 11.448, 0.587], [3.857, 0.654, 5.873], [4.512, 4.011, 9.221], [7.599, 11.468, 5.655], [2.028, 8.394, 9.591], [0.395, 10.397, 10.624], [4.631, 9.939, 7.166], [0.311, 0.472, 5.011], [1.194, 9.031, 0.939], [5.015, 7.332, 6.901], [3.296, 8.346, 5.119], [6.219, 7.42, 4.36], [7.522, 9.346, 3.125], [6.414, 4.66, 3.953], [6.032, 3.575, 1.249]], "Ta": [[7.174, 4.749, 2.336], [7.805, 9.169, 10.83], [7.524, 5.362, 10.098], [0.829, 4.272, 2.639], [11.323, 4.819, 5.878], [3.333, 7.211, 10.187], [5.304, 3.502, 10.922], [11.113, 10.086, 1.019], [5.156, 8.7, 5.228], [2.994, 11.503, 7.558], [4.762, 5.538, 7.84], [10.49, 6.461, 8.683], [7.511, 11.122, 3.734], [2.277, 1.797, 0.846], [6.207, 7.982, 2.383], [5.81, 8.749, 8.141], [2.262, 9.923, 10.91], [6.075, 0.228, 9.64], [10.905, 10.541, 3.962], [11.071, 0.766, 10.121], [5.774, 0.477, 6.398], [0.017, 1.184, 6.735]]}}, "run_times": ["melt and quench on the learned potential PET-MAD-S 1.6 (with VASP's single points, to correct its pressure), 6 runs (97 to 99 atoms): 7,895 to 9,243 s each on 4 vCPUs (AMD EPYC).", "r²SCAN+rVV10 relaxation in VASP, 6 runs (97 to 99 atoms): 896 to 2,714 s each on 16 vCPUs (AMD EPYC, Intel Xeon).", "r²SCAN response to a field in VASP, 4 runs (97 to 99 atoms): 1,306 to 2,745 s each on 16 vCPUs (AMD EPYC, Intel Xeon).", "r²SCAN response to a field in VASP (again, by damped steps, as the Born charges had missed their sum rule), 3 runs (99 atoms): 2,243 to 4,596 s each on 16 vCPUs (AMD EPYC, Intel Xeon).", "r²SCAN+rVV10 force constants in VASP, 4 runs (97 to 99 atoms): 526 to 841 s each on 16 vCPUs (AMD EPYC, Intel Xeon).", "r²SCAN+rVV10 elastic constants in VASP, 6 runs (97 to 99 atoms): 1,013 to 1,351 s each on 16 vCPUs (AMD EPYC, Intel Xeon).", "HSE06 levels in VASP, 4 runs (97 to 99 atoms): 298 to 474 s each on 16 vCPUs (AMD EPYC, Intel Xeon).", "r²SCAN optical spectrum in VASP, 4 runs (97 to 99 atoms): 538 to 1,326 s each on 16 vCPUs (AMD EPYC, Intel Xeon)."]}